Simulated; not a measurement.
{"material": "amorphous SiO₂/largely crystalline HfO₂ with an oxide layer of 75% Tc and 25% Zr", "family": "dipole layers between amorphous silica and largely crystalline hafnia", "design": {"dopant": "Tc", "codopant": "Zr", "share": 25}, "added_cations_1e14_per_cm2": {"Tc": 5.44, "Zr": 1.81}, "method": "Learned potentials made this structure. NEP89 quenched the two films, and PET-MAD relaxed them, and then, with every mass set to 25 u, melted the middle of the stack at 5000 K, held it at 3200 K for 4.5 ps, cooled it to 1400 K in 9 ps and then to 100 K, and relaxed it. r²SCAN at 500 eV (PAW, Γ point, dipole correction) then relaxed it for up to 12 steps, towards 0.12 eV/Å. Atoms tagged 0 stayed where the potentials put them, and those tagged 2 moved as one body. The undoped stacks' and crystalline oxides' values were calculated beforehand in the DFT code, with the same PAW files. A threshold shift is the vacuum step of a blank, which is the same stack with a layer of HfO₂, less this stack's. In trials with Tc alone, no chain of bonds joined the silica to the hafnia in 8 of 11 cells. The shift of such a cell is that of two separate faces with the oxide between them, and not of a bonded gate stack.", "check_against_measurements": "This method missed its check: for six elements, differences between mean shifts were 0.32 V off, where 0.25 was allowed and predicting no change gives 0.44. That supports a large change's direction, and not its size. The other quantities are unchecked. No measured shift was compared for Tc. No measured shift was compared for Zr.", "limits": "There is no silicon channel, gate metal or fixed charge, and the layer was put at the interface by hand. The potentials have no explicit long-range electrostatics. PET-MAD's energies favour large dipoles more than r²SCAN's do, so it probably exaggerates differences between layers. The slab's free faces can set its gap. The melt's height is fixed by an assumed volume for each oxide, which the added thickness mostly repeats.", "note": "This is one small glass. Its step scatters from glass to glass by 0.6 to 1.2 V, depending on the layer, so only the mean of many is a prediction. A state's shares are as the DFT code divides it among the atoms, and another division would give other shares.", "zero_of_the_shifts": "The blank only adds HfO₂ to HfO₂, which should shift nothing, yet its vacuum step lies 0.26 ± 0.05 V from that of the stack with no layer, for an unknown cause. So the zero of these shifts is unsure by about that much, and those from the blank were mostly more negative than the measured ones. This layer's mean shift is negative from the blank and positive from the stack with no layer, so the calculation doesn't show which way it moves a threshold.", "left_out_of_the_mean_because": "the gap was under 0.2 eV", "r2SCAN": {"vacuum_step_hafnia_less_silica_eV": -3.37, "slab_gap_eV": 0.155, "highest_filled_state_shares": {"O": 0.97, "Si": 0.03, "Hf": 0.0, "Tc": 0.0, "Zr": 0.0}, "lowest_empty_state_shares": {"O": 0.48, "Si": 0.0, "Hf": 0.03, "Tc": 0.48, "Zr": 0.0}, "threshold_shift_V": 1.426, "largest_force_left_eV_per_angstrom": 0.273, "dopants": {"Tc": {"effective_coordination_number": 4.25, "oxygen_bond_angstrom": 1.747, "share_of_its_oxygens_on_Si": 0.0, "share_of_its_oxygens_on_Hf": 0.46}, "Zr": {"effective_coordination_number": 5.27, "oxygen_bond_angstrom": 2.093, "share_of_its_oxygens_on_Si": 0.0, "share_of_its_oxygens_on_Hf": 0.7}}, "Si_O_Si_bridges": 48, "oxygens_on_one_Si": 0, "O_O_bonds": 0}, "structure_from_the_learned_potentials": {"cell_angstrom": [10.5, 10.5, 32.0], "elements": "O O O O O Si Si O Si Si Si Si O O O O O O Si O O O Si O Si Si O Si Si O O O O O O Si O O O O Si O O O O Si Si Si O O O Si Si Si O O O O O O O Si O O O Si O O Si Si O O Hf Hf O Hf Hf O Hf O O O O O Hf O O O O Hf O O Hf Hf Hf Hf Hf O Hf O O Hf Hf O O O O O O O O Hf O O Hf O Hf O O O O O Hf O O Hf O O O O O Hf O O O O Hf O Hf O O O Hf O O O O O O Tc O O Zr O O O O Zr O O Tc O O Tc O O O O O O O O Tc Tc O O Tc", "tags": "111000101010110100111100010011000101110011101011010100111101110001110000212121122211121111122121111122212111222222222221211111122122211121121222111111111111111111111111111111111", "positions_angstrom": [[7.352, 0.652, 10.018], [1.225, 7.94, 9.761], [9.777, 8.627, 12.801], [3.056, 2.138, 5.437], [9.836, 2.84, 7.73], [6.588, 8.017, 8.687], [9.489, 7.083, 12.361], [6.633, 6.939, 7.483], [2.779, 8.239, 9.474], [5.746, 5.693, 6.995], [5.778, 3.594, 11.436], [9.728, 3.36, 6.176], [9.42, 9.678, 10.521], [3.476, 1.689, 13.347], [7.892, 8.933, 8.532], [2.666, 0.368, 11.26], [4.562, 0.267, 6.605], [6.863, 2.815, 7.67], [6.543, 6.645, 11.639], [1.789, 2.741, 11.702], [6.849, 2.519, 12.026], [6.554, 7.396, 10.185], [1.737, 2.535, 6.271], [1.404, 1.349, 7.347], [3.181, 6.99, 6.85], [0.638, 6.45, 10.052], [0.522, 5.616, 8.679], [4.098, 9.515, 7.471], [9.478, 10.051, 12.099], [3.789, 9.406, 13.139], [2.936, 9.624, 8.623], [5.341, 8.984, 8.36], [10.031, 4.957, 6.301], [0.202, 0.613, 12.244], [1.696, 6.51, 6.449], [1.304, 1.276, 11.246], [3.618, 8.171, 10.832], [2.688, 7.012, 13.071], [3.284, 7.019, 8.485], [5.412, 4.876, 8.356], [3.839, 0.367, 12.417], [0.621, 1.539, 9.812], [6.418, 5.058, 11.348], [1.871, 3.975, 7.04], [4.33, 3.755, 12.111], [6.883, 3.196, 6.075], [1.643, 5.801, 12.744], [2.968, 3.155, 12.737], [3.531, 8.483, 6.348], [0.106, 6.194, 13.18], [0.426, 2.668, 5.315], [3.848, 7.937, 12.423], [5.512, 3.273, 8.47], [0.095, 1.511, 8.303], [9.722, 6.702, 10.782], [7.895, 6.838, 12.526], [1.603, 5.667, 11.107], [2.225, 4.444, 13.437], [6.562, 4.777, 5.946], [5.35, 0.437, 11.798], [8.017, 0.19, 12.481], [8.497, 10.195, 9.316], [9.449, 0.382, 8.205], [4.343, 6.039, 6.27], [8.344, 2.953, 5.468], [6.884, 0.944, 11.579], [5.464, 2.897, 9.998], [5.306, 7.226, 12.519], [0.892, 5.282, 7.141], [4.426, 1.811, 6.228], [4.299, 2.592, 7.651], [5.72, 2.302, 5.38], [7.425, 1.686, 26.255], [0.516, 2.76, 22.521], [2.172, 0.542, 26.674], [0.321, 7.855, 22.577], [3.925, 1.693, 26.254], [5.634, 9.259, 23.049], [5.576, 0.064, 21.168], [2.169, 5.796, 26.682], [0.422, 2.946, 24.676], [9.172, 8.236, 26.624], [9.086, 1.849, 17.356], [5.623, 6.733, 22.848], [2.146, 0.06, 21.317], [5.677, 0.542, 26.678], [2.29, 4.042, 22.899], [1.924, 9.949, 19.308], [9.224, 1.572, 22.88], [7.534, 2.643, 22.535], [7.322, 9.472, 21.143], [0.42, 5.471, 24.867], [3.92, 6.946, 26.252], [3.874, 2.729, 22.565], [9.173, 9.604, 25.145], [4.021, 2.626, 19.201], [7.34, 8.041, 22.581], [7.897, 1.556, 20.756], [9.079, 5.371, 21.371], [7.361, 4.149, 21.166], [9.17, 5.794, 26.685], [0.422, 1.689, 26.255], [5.674, 9.607, 25.149], [5.653, 4.228, 23.049], [5.672, 5.798, 26.681], [2.174, 9.282, 23.007], [7.578, 7.79, 15.688], [2.942, 1.364, 18.155], [7.425, 0.221, 24.857], [5.672, 2.984, 26.629], [9.173, 2.981, 26.637], [2.172, 9.61, 25.146], [2.169, 8.237, 26.618], [0.421, 8.197, 24.665], [7.423, 6.943, 26.254], [0.421, 0.224, 24.859], [9.172, 4.353, 25.162], [7.432, 2.944, 24.676], [5.668, 8.238, 26.624], [0.488, 1.296, 21.076], [3.923, 8.198, 24.666], [0.284, 4.239, 21.077], [7.799, 1.016, 18.748], [4.813, 3.698, 20.914], [0.428, 9.23, 21.114], [9.277, 0.122, 21.356], [6.613, 7.667, 18.237], [7.427, 8.193, 24.668], [3.921, 5.47, 24.869], [3.97, 9.271, 21.106], [3.926, 0.224, 24.862], [5.672, 4.358, 25.159], [2.174, 2.984, 26.629], [5.795, 0.847, 19.311], [10.436, 6.801, 20.72], [9.077, 6.773, 22.851], [0.42, 6.945, 26.251], [7.2, 6.544, 21.11], [3.844, 7.868, 22.549], [9.171, 0.537, 26.675], [9.151, 9.303, 23.0], [7.424, 5.47, 24.868], [2.169, 4.357, 25.158], [3.924, 2.946, 24.672], [2.224, 1.524, 22.85], [4.062, 6.147, 21.138], [5.751, 1.554, 22.569], [9.338, 7.874, 17.854], [3.861, 9.473, 17.025], [5.722, 5.342, 21.462], [2.02, 0.593, 15.868], [9.487, 0.351, 14.939], [1.915, 5.553, 20.574], [3.382, 5.979, 16.693], [4.658, 4.387, 14.841], [8.657, 5.335, 19.116], [2.631, 3.947, 19.604], [0.584, 8.397, 19.116], [2.349, 3.507, 16.089], [7.151, 3.067, 18.543], [3.767, 4.393, 16.276], [9.151, 4.086, 23.023], [7.446, 10.097, 17.222], [7.158, 4.784, 18.454], [7.393, 2.148, 15.113], [1.909, 6.942, 19.179], [9.21, 10.249, 19.345], [5.803, 5.421, 19.36], [7.107, 5.231, 16.849], [9.972, 3.068, 14.898], [4.777, 3.601, 17.572], [2.046, 6.805, 22.368], [2.436, 10.308, 17.293], [9.0, 1.856, 15.549], [1.12, 9.065, 17.225], [3.734, 1.377, 20.895], [7.774, 8.37, 17.241]]}, "structure_after_r2SCAN": {"cell_angstrom": [10.5, 10.5, 32.0], "elements": "O O O O O Si Si O Si Si Si Si O O O O O O Si O O O Si O Si Si O Si Si O O O O O O Si O O O O Si O O O O Si Si Si O O O Si Si Si O O O O O O O Si O O O Si O O Si Si O O Hf Hf O Hf Hf O Hf O O O O O Hf O O O O Hf O O Hf Hf Hf Hf Hf O Hf O O Hf Hf O O O O O O O O Hf O O Hf O Hf O O O O O Hf O O Hf O O O O O Hf O O O O Hf O Hf O O O Hf O O O O O O Tc O O Zr O O O O Zr O O Tc O O Tc O O O O O O O O Tc Tc O O Tc", "tags": "111000101010110100111100010011000101110011101011010100111101110001110000212121122211121111122121111122212111222222222221211111122122211121121222111111111111111111111111111111111", "positions_angstrom": [[7.359, 0.641, 10.027], [1.248, 7.921, 9.806], [9.785, 8.609, 12.792], [3.056, 2.138, 5.437], [9.836, 2.84, 7.73], [6.588, 8.017, 8.687], [9.515, 7.058, 12.362], [6.633, 6.939, 7.483], [2.791, 8.238, 9.473], [5.746, 5.693, 6.995], [5.787, 3.583, 11.436], [9.728, 3.36, 6.176], [9.429, 9.662, 10.507], [3.464, 1.662, 13.37], [7.892, 8.933, 8.532], [2.676, 0.372, 11.257], [4.562, 0.267, 6.605], [6.863, 2.815, 7.67], [6.564, 6.639, 11.636], [1.788, 2.735, 11.722], [6.871, 2.513, 12.018], [6.577, 7.397, 10.192], [1.737, 2.535, 6.271], [1.404, 1.349, 7.347], [3.181, 6.99, 6.85], [0.666, 6.424, 10.06], [0.522, 5.616, 8.679], [4.098, 9.515, 7.471], [9.491, 10.03, 12.076], [3.788, 9.395, 13.139], [2.936, 9.624, 8.623], [5.341, 8.984, 8.36], [10.031, 4.957, 6.301], [0.209, 0.598, 12.251], [1.696, 6.51, 6.449], [1.307, 1.272, 11.245], [3.652, 8.174, 10.823], [2.728, 6.986, 13.065], [3.284, 7.019, 8.485], [5.412, 4.876, 8.356], [3.844, 0.357, 12.416], [0.618, 1.536, 9.819], [6.412, 5.053, 11.355], [1.871, 3.975, 7.04], [4.359, 3.724, 12.165], [6.883, 3.196, 6.075], [1.68, 5.776, 12.748], [2.975, 3.134, 12.747], [3.531, 8.483, 6.348], [0.146, 6.186, 13.195], [0.426, 2.668, 5.315], [3.871, 7.931, 12.407], [5.512, 3.273, 8.47], [0.095, 1.511, 8.303], [9.748, 6.671, 10.794], [7.919, 6.806, 12.535], [1.628, 5.624, 11.116], [2.265, 4.426, 13.482], [6.562, 4.777, 5.946], [5.363, 0.434, 11.821], [8.038, 0.179, 12.486], [8.5, 10.191, 9.308], [9.449, 0.382, 8.205], [4.343, 6.039, 6.27], [8.344, 2.953, 5.468], [6.897, 0.935, 11.581], [5.445, 2.901, 10.005], [5.339, 7.238, 12.529], [0.892, 5.282, 7.141], [4.426, 1.811, 6.228], [4.299, 2.592, 7.651], [5.72, 2.302, 5.38], [7.944, 1.644, 26.599], [1.017, 2.695, 22.865], [2.691, 0.5, 27.019], [0.857, 7.815, 22.901], [4.443, 1.651, 26.599], [6.185, 9.258, 23.391], [6.164, 0.096, 21.545], [2.688, 5.754, 27.027], [0.941, 2.904, 25.02], [9.691, 8.194, 26.968], [9.186, 1.719, 17.418], [6.127, 6.692, 23.228], [2.678, 0.006, 21.62], [6.196, 0.5, 27.022], [2.8, 4.023, 23.243], [2.515, 9.854, 19.644], [9.743, 1.54, 23.171], [8.031, 2.589, 22.898], [7.814, 9.305, 21.409], [0.938, 5.429, 25.212], [4.439, 6.904, 26.597], [4.339, 2.679, 22.91], [9.692, 9.562, 25.49], [4.63, 2.435, 19.448], [7.861, 7.99, 22.917], [8.136, 1.326, 21.232], [9.624, 5.3, 21.693], [7.906, 4.089, 21.54], [9.689, 5.752, 27.03], [0.94, 1.647, 26.6], [6.192, 9.565, 25.494], [6.168, 4.227, 23.395], [6.191, 5.756, 27.026], [2.682, 9.234, 23.335], [8.61, 7.732, 15.896], [3.34, 1.378, 18.489], [7.944, 0.179, 25.202], [6.19, 2.942, 26.974], [9.692, 2.939, 26.982], [2.69, 9.568, 25.49], [2.688, 8.195, 26.962], [0.94, 8.155, 25.01], [7.942, 6.901, 26.599], [0.94, 0.182, 25.204], [9.691, 4.311, 25.507], [7.95, 2.902, 25.021], [6.187, 8.196, 26.968], [1.01, 1.233, 21.42], [4.442, 8.156, 25.01], [0.806, 4.145, 21.4], [8.199, 0.896, 18.964], [5.423, 3.694, 21.265], [0.93, 9.162, 21.411], [9.771, 0.083, 21.658], [7.232, 7.197, 18.165], [7.946, 8.151, 25.012], [4.44, 5.428, 25.214], [4.526, 9.253, 21.469], [4.444, 0.182, 25.206], [6.191, 4.316, 25.504], [2.693, 2.941, 26.974], [6.181, 0.849, 19.599], [11.034, 6.697, 21.083], [9.586, 6.738, 23.14], [0.939, 6.903, 26.596], [7.661, 6.444, 21.451], [4.383, 7.89, 22.902], [9.69, 0.495, 27.02], [9.664, 9.26, 23.317], [7.943, 5.428, 25.213], [2.688, 4.314, 25.503], [4.443, 2.904, 25.017], [2.734, 1.479, 23.195], [4.685, 6.122, 21.392], [6.206, 1.57, 22.995], [9.888, 7.839, 18.393], [4.37, 9.58, 17.29], [6.22, 5.278, 21.814], [2.41, 0.589, 16.209], [9.599, 0.155, 15.06], [2.442, 5.444, 20.96], [4.647, 6.082, 16.936], [5.105, 4.126, 15.051], [9.219, 5.273, 19.467], [3.34, 3.828, 20.173], [1.231, 8.246, 19.447], [2.84, 4.026, 16.629], [7.752, 2.962, 19.132], [4.472, 4.447, 16.577], [9.692, 4.04, 23.361], [7.855, 9.828, 17.636], [7.749, 4.648, 18.781], [7.433, 1.867, 15.178], [2.518, 6.781, 19.51], [9.718, 10.404, 19.659], [6.373, 5.31, 19.636], [7.76, 4.838, 17.121], [9.983, 2.89, 14.914], [5.354, 3.451, 17.862], [2.636, 6.775, 22.665], [2.896, 10.295, 17.595], [9.055, 1.665, 15.593], [1.674, 8.963, 17.556], [4.285, 1.331, 21.267], [8.424, 8.167, 17.486]]}, "run_times": ["melt and quench of 2 cells with the learned potential PET-MAD, 64 runs (177 atoms): 2,389 to 5,946 s each on 4 vCPUs (AMD EPYC, Intel Xeon).", "r²SCAN relaxation, 128 runs (177 atoms): 175 to 1,146 s each on 16 vCPUs (AMD EPYC, Intel Xeon).", "HSE06 single point, 2 runs (177 atoms): 829 to 1,433 s each on 16 vCPUs (AMD EPYC, Intel Xeon)."]}